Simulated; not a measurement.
{"formula": "LaYCuAg", "space_group": "P4mm", "property": "optical response and colour of a metal", "method": {"name": "r²SCAN", "program": "dft", "known_error": "In our tests on 21 metals, its reflectance near 633 nm missed the measured one by 4 percentage points in the median, but by 19 to 28 in copper, TiN and AuAl₂, and in an earlier test by 38 in VN."}, "notes": ["The spectrum is that of independent particles, without local fields or spin–orbit coupling. The free electrons' damping isn't calculated, but taken as 0.1 eV. The transitions between bands are smeared by 0.1 eV, and their lifetimes, which would smooth peaks and dips, are left out.", "A reflectance is a flat surface's at normal incidence, and the colour is that of its mirror reflection in daylight. They and ε are means over polarisations. The film is free-standing and has that mean ε, and the sunlight is AM1.5G. The sphere is far smaller than the wavelength, and a value for a range is a mean over photon energy. The dip is the lowest clear local minimum from 390 to 750 nm, and its place is only rough.", "r²SCAN puts the filled d bands of Cu and Ag too high, so any transitions from them begin too low, in a true metal by some tenths of an eV. r²SCAN misplaces the f levels of La, so the transitions from or to them are unreliable.", "The lowest plasmon is taken as the first energy at which ε₁ rises through zero with an ε₂ under 2, or under 5 if that zero is sharp. The strongest peak of energy loss can lie far higher. Over 8 eV ε₁ often grazes zero, so the plasmon can be many eV wide, and another zero could have counted. Its energy hasn't been tested against measurement."], "structure": {"cell": {"a": 3.599, "c": 7.407}, "sites": [["La", "1a", 0, 0, 0], ["Y", "1a", 0, 0, 0.4712], ["Cu", "1b", 0.5, 0.5, 0.2634], ["Ag", "1b", 0.5, 0.5, 0.708]], "relaxed_in": "r²SCAN", "starting_structure": "a calculated one from the Alexandria database"}, "values": {"unscreened_plasma_energy_of_free_electrons_eV": 4.55, "least_unscreened_plasma_energy_over_polarisations_eV": 3.85, "polarisation_of_plasmon_and_onset": "across c", "lowest_plasmon_eV": 11.52, "interband_onset_eV": null, "reflectance_percent": {"450 nm": 52, "550 nm": 44, "633 nm": 53, "650 nm": 54}, "permittivity_at_633_nm": {"ε1": -4.0, "ε2": 11}, "dip_in_reflectance": {"wavelength_nm": 520, "reflectance_percent": 42}, "interband_ε2": {"0.5 eV": 70, "0.75 eV": 45, "1 eV": 32, "1.25 eV": 17, "1.5 eV": 13, "2 eV": 10, "3 eV": 7.5, "5 eV": 6.7}, "plasmonic_quality_−ε1/ε2_at_633_nm": 0.36, "colour_CIELAB": {"L*": 73, "a*": 9, "b*": -5, "C*": 11}, "sunlight_absorbed_by_an_opaque_piece_percent": 40, "daylight_through_a_10_nm_film_percent": 40, "width_of_hyperbolic_range_eV": 0.0, "absorption_of_a_small_sphere_in_water_um2_per_um3": {"400 to 700 nm": 25, "700 to 1350 nm": 7.2}, "mean_interband_ε2_from_800_to_2500_nm": 33}, "ground_state": {"method": "r²SCAN", "program": "dft", "energy_above_hull_meV_per_atom": 30, "magnetic_order": "none"}, "notes_on_the_results": {"notes": ["The free electrons' plasma energy is 4.55 eV (4.9 across c and 3.9 along c). The plasmon is given for light polarised across c, where the crystal conducts best. That polarisation's ε₁ first rises through zero at 2.31 eV, but with an ε₂ of 9.5 that is too damped to count as a plasmon. The lowest zero that is sharp, or has little loss, is the plasmon at 11.52 eV.", "Up to 8 eV, the mean ε₂ of the transitions between bands has a local peak of 13 at 2.6 eV. For light polarised across c, the ε₂ of the transitions between bands is already over 1 at 0.3 eV, the lowest energy that is looked at, so no onset is given. A clear window, in which it stays under 1 just above the plasmon, is looked for only where the plasmon lies under 5 eV.", "Between 0.5 and 5 eV, a small sphere of it in water absorbs with its most prominent peak at 2.20 eV, where its cross-section for each volume is 24 μm² per μm³ and ε is −1.3 + 9.2i for the polarisation that absorbs most. By 5 eV that cross-section has risen further, to 60. The sphere's plasmon needs ε₁ near −3.5 and a small ε₂.", "From 4.08 eV to 4.50 eV, ε₁ is negative for one polarisation and positive for another, and that is the widest of several such stretches. But to count as hyperbolic it has to be larger in size than ε₂ in both, and no such range is 0.05 eV wide. Within that stretch it comes nearest at 4.32 eV, where ε is 1.5 + 7.2i across c and −1.7 + 6.6i along c."]}, "run_times": {"this_property": ["r²SCAN single point with independent-particle optics (4 atoms, 576 k-points, 77 bands, k·p interpolation between the k-points): 56 s on 4 vCPUs (AMD EPYC)."]}}